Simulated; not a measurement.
{"formula": "Ba2Sr3In5Sn", "space_group": "P-6m2", "property": "relaxed structure and formation energy", "method": {"name": "r²SCAN", "program": "dft", "known_error": "On alloys and other crystals with few anions or none in our tests, it missed measured formation enthalpies by 0.05 eV per atom and volumes by 1.5% on average. Its competing phases and elements may have used any of our builds. Put on one zero, their energies agreed within 0.13 meV per atom in nine of ten, but about one magnetic run in fifty ended in another state."}, "notes": ["A learned potential took the relaxation's first steps, and DFT finished it. No distortion of lower symmetry was looked for, except any that an order of spins or orbitals brings, so the crystal may be unstable against one.", "The values with spin–orbit coupling rest on a further run, with no atom moved. All the others leave it out.", "The hull is built from a list of measured and predicted phases of these elements, in the same method. Most of those were relaxed by a learned potential and then loosely by DFT, which in a few left the potential's cell as it was.", "The states at the Fermi level are averaged over about 0.1 eV.", "A label such as Sr1 counts that element's sites, in the structure's order.", "Our list of phases has no other structure of this formula, so none was compared.", "r²SCAN puts grey tin, the reference for Sn, about 0.1 eV per atom too far below white tin, the metal (against the real difference in Mehl et al., arXiv:2010.07168). So a metal's formation energy can be about 0.1 eV too high for each Sn atom, as our fit to measured intermetallics also finds, with a wide scatter. That changes its energy above the hull only where elemental Sn is a competing phase."], "values": {"formation_energy_eV_per_atom": -0.599, "energy_above_hull_meV_per_atom": 68, "cohesive_energy_eV_per_atom": 2.85, "band_gap_eV": 0.0, "states_at_fermi_level_per_eV_per_atom": 0.31, "unenhanced_sommerfeld_coefficient_mJ_per_K2_per_mol_of_atoms": 0.73, "density_g_per_cm3": 5.44, "volume_Å3_per_atom": 34.16, "magnetic_order": "none", "formation_energy_with_spin_orbit_eV_per_atom": -0.603, "band_gap_with_spin_orbit_eV": 0.0, "states_at_fermi_level_with_spin_orbit_per_eV_per_atom": 0.31, "dimensions_of_bonding": 3, "is_polar": false, "nearest_neighbours_Å": {"In–In": 2.96, "Sr–In": 3.33, "Sr–Sn": 3.59, "Ba–In": 3.76}, "neighbours": {"Ba": "6 In (3 at 3.76 and 3 at 3.84 Å), 6 Sr (3 at 3.87 and 3 at 4.20 Å), 3 Sn at 4.20 Å and 1 Ba at 4.37 Å", "Sr1": "2 In at 3.33 Å, 3 Sn at 3.59 Å and 6 Ba at 4.20 Å", "Sr2": "9 In (3 at 3.60 and 6 at 3.68 Å), 1 Sn at 3.65 Å, 3 Ba at 3.87 Å and 1 Sr at 3.96 Å", "In1": "3 In at 2.97 Å, 4 Sr (1 at 3.33 and 3 at 3.60 Å) and 3 Ba at 3.76 Å", "In2": "6 In (2 at 2.96, 2 at 2.97 and 2 at 3.25 Å), 4 Sr at 3.68 Å and 2 Ba at 3.84 Å [icosahedron]", "Sn": "5 Sr (3 at 3.59 and 2 at 3.65 Å) and 6 Ba at 4.20 Å"}, "lowest_mixture_of_other_formulas": [{"formula": "BaIn2", "space_group": "Imma", "share_of_atoms": 0.273, "formation_energy_eV_per_atom": -0.655, "structure_is_from": "the Materials Project"}, {"formula": "SrIn2", "space_group": "P6_3/mmc", "share_of_atoms": 0.273, "formation_energy_eV_per_atom": -0.621, "structure_is_from": "the Materials Project"}, {"formula": "BaSrSn", "space_group": "Pnma", "share_of_atoms": 0.273, "formation_energy_eV_per_atom": -0.791, "structure_is_by_analogy": true}, {"formula": "SrIn", "space_group": "Fdd2", "share_of_atoms": 0.182, "formation_energy_eV_per_atom": -0.564, "structure_is_from": "the Materials Project"}], "energy_above_that_mixture_meV_per_atom": 68}, "structure": {"cell": {"a": 6.21, "c": 11.251}, "sites": [["Ba", "2g", 0, 0, 0.1944], ["Sr", "1c", "1/3", "2/3", 0], ["Sr", "2i", "2/3", "1/3", 0.3241], ["In", "2h", "1/3", "2/3", 0.2958], ["In", "3k", 0.1589, 0.8411, 0.5], ["Sn", "1e", "2/3", "1/3", 0]], "relaxed_in": "r²SCAN", "before_relaxation": {"source": "a calculated one from the Open Quantum Materials Database", "space_group": "P-6m2", "cell": {"a": 6.194, "c": 11.309}, "sites": [["Ba", "2g", 0, 0, 0.1913], ["Sr", "1c", "1/3", "2/3", 0], ["Sr", "2i", "2/3", "1/3", 0.3236], ["In", "2h", "1/3", "2/3", 0.29], ["In", "3k", 0.1602, 0.8398, 0.5], ["Sn", "1e", "2/3", "1/3", 0]]}}, "notes_on_the_results": {"notes": ["The formation energy is relative to bcc Ba, fcc Sr (ferromagnetic in r²SCAN, unlike the real metal; the moments lower that metal by about 8 meV per Sr atom), tetragonal In and grey Sn.", "No moments survive from a start with parallel spins."]}, "run_times": {"relaxation_and_ground_state": ["The learned potential PET-MAD, first guess at the structure, which DFT may not use (11 atoms): 13 s on 4 vCPUs (AMD EPYC).", "r²SCAN single point, 4 runs (11 atoms): from 14 s (144 k-points, light settings) to 32 s (144 k-points, spin-polarised, light settings) on 4 vCPUs (AMD EPYC), summing to 98 s.", "r²SCAN relaxation (11 atoms, 144 k-points, 5 steps): 13 s on 16 vCPUs (AMD EPYC).", "r²SCAN single point with band energies (11 atoms, 196 k-points, bands at 84 k-points): 22 s on 16 vCPUs (AMD EPYC).", "r²SCAN single point with density of states (11 atoms, 75 k-points, 600-point k-mesh for the density of states): 28 s on 4 vCPUs (AMD EPYC).", "r²SCAN+SOC single point with density of states (11 atoms, 75 k-points, 600-point k-mesh for the density of states): 31 s on 16 vCPUs (AMD EPYC).", "Together these used 27 vCPU-minutes."]}}